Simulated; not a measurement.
{"formula": "YHf3Ru4", "space_group": "R-3m", "property": "Bader charges", "method": {"name": "r²SCAN, with Bader's analysis of the density", "program": "our DFT code", "known_error": "In our tests on over 100 crystals, our DFT code's and VASP's mean charges of an element differed by 0.01 e in the median, and by about 0.3 e at most, in perchlorates, where our DFT code's match a calculation with all the electrons."}, "notes": ["Sites are numbered by element in the order of the structure's list, and are given only where an element's atoms differ by 0.05 e or more.", "A Bader charge is not an oxidation state: in a salt it's usually smaller, and in an alloy it also counts how the atoms share the space.", "Our own script averages the atoms' charges, and gives any maximum of the density on a bond between two like atoms of a non-metal or metalloid to those atoms.", "Electrons between the atoms, as in an electride, count as an atom's unless the density has a maximum there.", "The values leave out spin–orbit coupling."], "structure": {"cell": {"a": 4.616, "c": 22.723}, "sites": [["Y", "3a", 0, 0, 0], ["Hf", "3b", 0, 0, 0.5], ["Hf", "6c", 0, 0, 0.2485], ["Ru", "6c", 0, 0, 0.128], ["Ru", "6c", 0, 0, 0.3787]], "relaxed_in": "r²SCAN", "starting_structure": "a calculated one from the Alexandria database"}, "values": {"mean_charges_e": {"Y": 1.54, "Hf": 1.55, "Ru": -1.55}, "charges_of_unlike_sites_e": {"Ru1": -1.5, "Ru2": -1.6}, "mean_basin_volumes_Å3": {"Y": 13.1, "Hf": 13.3, "Ru": 21.7}}, "ground_state": {"method": "r²SCAN", "program": "our DFT code", "energy_above_hull_meV_per_atom": 21, "magnetic_order": "none"}, "run_times": {"this_property": ["Our DFT code, r²SCAN single point with Bader charges (8 atoms, 784 k-points): 32 s on 4 vCPUs (AMD EPYC)."]}}